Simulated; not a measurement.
{"formula": "La2Cu3AuSn4", "space_group": "P-4m2", "property": "plasma frequency and Fermi velocity", "method": {"name": "r²SCAN", "program": "The DFT code and BoltzTraP2 26.3.1", "known_error": "In our tests on 28 metals, its plasma frequencies missed the measured ones by 13% in the median and were mostly too high, most of all in the magnets Fe and FeSn, at 1.7 and 2.6 times the measured."}, "notes": ["BoltzTraP2 interpolated the bands from 1470 irreducible k-points. The sums over the Fermi surface are at 300 K, without spin–orbit coupling. The plasma frequency is Drude's, unscreened. All electrons are taken to have one mean free path λ, which isn't calculated. Correlations that make electrons heavier are left out."], "structure": {"cell": {"a": 4.556, "c": 10.686}, "sites": [["La", "2g", 0, 0.5, 0.2448], ["Cu", "1a", 0, 0, 0], ["Cu", "2g", 0, 0.5, 0.6276], ["Au", "1b", 0.5, 0.5, 0], ["Sn", "1c", 0.5, 0.5, 0.5], ["Sn", "1d", 0, 0, 0.5], ["Sn", "2g", 0, 0.5, 0.8648]], "relaxed_in": "r²SCAN", "starting_structure": "a calculated one from the Alexandria database"}, "values": {"plasma_frequency_eV": 4.06, "rms_fermi_velocity_1e5_m_per_s": 6.04, "resistivity_times_mean_free_path_1e-16_ohm_m2": 19.2, "lowest_plasma_frequency_eV": 3.6, "highest_plasma_frequency_eV": 4.27, "resistivity_times_mean_free_path_along_best_axis_1e-16_ohm_m2": 17.3, "resistivity_times_mean_free_path_along_worst_axis_1e-16_ohm_m2": 24.7}, "ground_state": {"method": "r²SCAN", "program": "dft", "energy_above_hull_meV_per_atom": 5, "magnetic_order": "none"}, "notes_on_the_results": {"notes": ["The plasma frequency is 4.27 eV in the ab plane and 3.60 along c, with a root mean square of 4.06. On their own k-mesh, these sums have 0.38 states per eV and atom at the Fermi level.", "The resistivity times λ is 17.3 × 10⁻¹⁶ Ω m² in the ab plane and 24.7 along c, with a harmonic mean of 19.2."]}, "run_times": {"this_property": ["r²SCAN single point with band energies (10 atoms, 196 k-points, bands at 40 k-points): 26 s on 4 vCPUs (AMD EPYC).", "r²SCAN single point with band energies, 9 runs (10 atoms, 196 k-points): from 17 s (bands at 105 k-points) to 48 s (bands at 735 k-points) on 16 vCPUs (AMD EPYC), summing to 5.2 min.", "BoltzTraP2, band interpolation and Boltzmann transport, 5 runs (10 atoms): from 4 s (4 bands, 40 irreducible k-points) to 24 s (5 bands, 1,470 irreducible k-points) on 4 vCPUs (AMD EPYC), summing to 49 s.", "Together these used 88 vCPU-minutes."]}}